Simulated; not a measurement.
{"material": "amorphous Y₀.₅Zr₀.₅O₁.₂₇N₀.₃₂ on 4H-SiC", "family": "amorphous insulators on GaN and silicon carbide", "design": {"channel": "4H-SiC", "host": "Y", "guest": "Zr", "share": 0.5, "nitrogen": 0.2}, "what": "one cell of amorphous Y₀.₅Zr₀.₅O₁.₂₇N₀.₃₂", "formula": "Y19Zr19N11O50", "method": "Quenched from the melt with the learned potential PET-MAD, which also gave the vibrations, and relaxed with its cell in r²SCAN (our DFT code). The gap with vibrations is from one snapshot, so its difference from the gap at rest is noisy. A gap is at Γ. It passes over one filled level for every 20 anions, and up to as many empty ones that are spread over fewer than ten atoms. The optical permittivity is from r²SCAN in VASP.", "check_against_measurements": {"summary": "Barriers for holes were compared with 18 photoemission values from three groups, mostly of simple oxides on GaN. A change of insulator within one group's values was 0.63 eV off, against 1.03 eV for predicting no change, but among the metal oxides alone it was hardly better than predicting no change. Barriers for electrons failed the same check (1.6 eV off, no better than no change), and oxynitrides, the interface's own dipole and the other properties are unchecked.", "properties": {"barrier for holes": {"bar": "missed, with an error in a change of 0.63 eV, where 0.5 was allowed and predicting no change gives 1.03", "least_change_taken_as_resolved": "0.65 eV"}}, "failed": {"barrier for electrons": "an error in a change of 1.63 eV, against a bar of 0.50 and 1.60 for predicting no change"}}, "known_limit": "Against 12 measured cases on GaN and SiC, ten of this method's conduction edges were within about 0.8 eV, as often high as low. MgO's was about 3 eV too low, and that of an oxide of Al and Ti 1.5 eV too high. So a change in the barrier for electrons between insulators was no better than predicting none.", "caveats": ["By our own rule, a cell is partly crystallised if its cations' strongest Bragg peak is over half a perfect crystal's. Glassy ones have 0.15 to 0.4 of it, and some lie between.", "The hybrid's gaps of these glasses can miss those of real films by about 2 eV either way. Silica's is 9.9 eV against a measured 8.9 (Afanas'ev and Stesmans, 2000), and MgO's barriers on GaN are 2.3 eV for holes and 0.1 for electrons, against a measured 1.2 and 2.8 (Supardan and colleagues, 2019)."], "quench_ps": 14.1, "partly_crystallised": false, "density_g_cm3": 5.287, "optical_permittivity_zz": 4.699, "gap_ev": {"r2scan": 3.321, "hse06": 4.155, "dielectric_dependent_pbe0": 4.607, "dielectric_dependent_pbe0_with_vibrations": 4.533}, "cations": {"Y": {"anions_around": 6.474, "median_bond_angstrom": 2.31}, "Zr": {"anions_around": 6.0, "median_bond_angstrom": 2.131}}, "largest_force_left_ev_angstrom": 0.041, "structure_from_learned_potential": {"lattice_angstrom": [[11.149, 0.0, 0.0], [0.0, 11.149, 0.0], [0.0, 0.0, 11.149]], "sites_fractional": [["Y", 0.1731, 0.8595, 0.5309], ["Y", 0.6224, 0.1644, 0.3973], ["Y", 0.4772, 0.4081, 0.6008], ["Zr", 0.2551, 0.6242, 0.6955], ["Zr", 0.3387, 0.6138, 0.9902], ["O", 0.8578, 0.7087, 0.6234], ["O", 0.0863, 0.3349, 0.1356], ["Y", 0.8291, 0.0856, 0.0214], ["O", 0.6219, 0.3033, 0.2355], ["O", 0.1582, 0.9568, 0.3391], ["O", 0.0301, 0.5643, 0.0499], ["N", 0.6457, 0.7916, 0.7026], ["O", 0.8344, 0.2673, 0.1182], ["Y", 0.26, 0.1351, 0.3774], ["O", 0.6931, 0.7801, 0.1522], ["O", 0.1937, 0.914, 0.0283], ["O", 0.6536, 0.0279, 0.1228], ["O", 0.6104, 0.3348, 0.4883], ["Zr", 0.5888, 0.6253, 0.1702], ["N", 0.9896, 0.0812, 0.175], ["Zr", 0.9668, 0.2479, 0.2438], ["O", 0.4041, 0.5235, 0.8106], ["Y", 0.7234, 0.4301, 0.3568], ["O", 0.3007, 0.4781, 0.2945], ["Zr", 0.6385, 0.8914, 0.2834], ["N", 0.2776, 0.1047, 0.1716], ["Zr", 0.745, 0.3689, 0.7845], ["Zr", 0.8182, 0.8299, 0.792], ["O", 0.9771, 0.8523, 0.458], ["O", 0.497, 0.0078, 0.3083], ["O", 0.6424, 0.8172, 0.4561], ["O", 0.3165, 0.5217, 0.5486], ["O", 0.3386, 0.7894, 0.6685], ["Zr", 0.4099, 0.3511, 0.904], ["N", 0.8901, 0.969, 0.6792], ["Zr", 0.6747, 0.3394, 0.0643], ["Zr", 0.78, 0.9324, 0.5272], ["O", 0.0863, 0.1786, 0.6676], ["O", 0.7433, 0.5048, 0.1587], ["O", 0.6798, 0.5132, 0.6858], ["Y", 0.9778, 0.5687, 0.711], ["O", 0.9545, 0.9372, 0.9268], ["O", 0.3172, 0.2712, 0.5636], ["O", 0.7215, 0.2306, 0.9166], ["Y", 0.9654, 0.658, 0.4409], ["Y", 0.0638, 0.768, 0.0031], ["Zr", 0.2894, 0.1335, 0.6857], ["O", 0.5379, 0.3087, 0.7698], ["Y", 0.3283, 0.89, 0.8615], ["O", 0.4232, 0.2325, 0.3149], ["N", 0.4852, 0.2674, 0.0501], ["Y", 0.6299, 0.1117, 0.7542], ["O", 0.9856, 0.7897, 0.191], ["O", 0.2776, 0.7562, 0.3977], ["O", 0.2222, 0.7067, 0.8747], ["O", 0.4596, 0.7458, 0.9343], ["O", 0.2355, 0.6765, 0.1287], ["Zr", 0.3986, 0.6243, 0.3873], ["Zr", 0.1378, 0.0805, 0.0653], ["Zr", 0.4604, 0.1018, 0.143], ["N", 0.6417, 0.0477, 0.5617], ["N", 0.1135, 0.6642, 0.5901], ["O", 0.0606, 0.5168, 0.3339], ["O", 0.2745, 0.2502, 0.8473], ["O", 0.8366, 0.265, 0.3772], ["Y", 0.0995, 0.3618, 0.91], ["Zr", 0.9752, 0.9298, 0.2924], ["Y", 0.8421, 0.5751, 0.9945], ["Zr", 0.6843, 0.6666, 0.5655], ["O", 0.5176, 0.6047, 0.5245], ["N", 0.4851, 0.5174, 0.065], ["O", 0.148, 0.483, 0.7639], ["O", 0.9387, 0.6993, 0.8603], ["N", 0.4765, 0.7436, 0.2593], ["O", 0.78, 0.604, 0.4167], ["O", 0.6796, 0.4695, 0.9286], ["O", 0.4303, 0.9572, 0.0406], ["O", 0.1803, 0.9751, 0.7517], ["Y", 0.5819, 0.6274, 0.8286], ["Y", 0.3016, 0.857, 0.2193], ["Y", 0.9358, 0.2414, 0.5519], ["Zr", 0.4419, 0.3798, 0.2123], ["N", 0.4355, 0.0352, 0.7515], ["O", 0.7927, 0.2338, 0.6828], ["O", 0.0342, 0.1691, 0.9278], ["O", 0.5386, 0.5093, 0.3064], ["N", 0.7915, 0.9831, 0.3474], ["O", 0.0909, 0.247, 0.3959], ["Y", 0.6067, 0.8769, 0.9957], ["Y", 0.1614, 0.4204, 0.4898], ["O", 0.9056, 0.4327, 0.8508], ["Y", 0.4844, 0.91, 0.5922], ["O", 0.9733, 0.43, 0.5623], ["Zr", 0.0192, 0.046, 0.7807], ["Zr", 0.1427, 0.5067, 0.1771], ["O", 0.7208, 0.9783, 0.8783], ["O", 0.7189, 0.7184, 0.9309], ["O", 0.3066, 0.0183, 0.5335], ["O", 0.2599, 0.4438, 0.0117]]}, "structure_after_r2scan": {"lattice_angstrom": [[10.953, 0.292, -0.097], [0.292, 11.303, 0.058], [-0.097, 0.058, 11.111]], "sites_fractional": [["Y", 0.174, 0.8621, 0.5263], ["Y", 0.6471, 0.1653, 0.3832], ["Y", 0.4774, 0.3871, 0.5869], ["Zr", 0.2443, 0.6244, 0.6959], ["Zr", 0.3385, 0.6093, 0.9903], ["O", 0.8516, 0.7342, 0.6109], ["O", 0.0724, 0.357, 0.1251], ["Y", 0.8199, 0.0847, 0.0295], ["O", 0.6297, 0.3145, 0.2364], ["O", 0.1613, 0.9637, 0.3417], ["O", 0.0263, 0.5842, 0.0563], ["N", 0.6339, 0.7848, 0.7082], ["O", 0.8324, 0.2654, 0.1166], ["Y", 0.2737, 0.1279, 0.3745], ["O", 0.6826, 0.7796, 0.161], ["O", 0.2005, 0.8942, 0.0507], ["O", 0.635, 0.0235, 0.1367], ["O", 0.6384, 0.3285, 0.4926], ["Zr", 0.5882, 0.6226, 0.1754], ["N", 0.9897, 0.0767, 0.1626], ["Zr", 0.9831, 0.2439, 0.2282], ["O", 0.404, 0.5275, 0.8177], ["Y", 0.7388, 0.4301, 0.3562], ["O", 0.3012, 0.4677, 0.3044], ["Zr", 0.6151, 0.8887, 0.2858], ["N", 0.2548, 0.1322, 0.1494], ["Zr", 0.7613, 0.3613, 0.7843], ["Zr", 0.8075, 0.827, 0.7892], ["O", 0.9776, 0.8735, 0.4645], ["O", 0.4452, 0.9816, 0.2885], ["O", 0.6379, 0.8215, 0.461], ["O", 0.3159, 0.5165, 0.5544], ["O", 0.3242, 0.7936, 0.6709], ["Zr", 0.4122, 0.3538, 0.8982], ["N", 0.8725, 0.9679, 0.6898], ["Zr", 0.6725, 0.345, 0.061], ["Zr", 0.7831, 0.9276, 0.5252], ["O", 0.0912, 0.1284, 0.6358], ["O", 0.7472, 0.5076, 0.1588], ["O", 0.7255, 0.5225, 0.689], ["Y", 0.9643, 0.5684, 0.6984], ["O", 0.9651, 0.9516, 0.9367], ["O", 0.3184, 0.2646, 0.5583], ["O", 0.7218, 0.2295, 0.9146], ["Y", 0.9671, 0.6796, 0.4162], ["Y", 0.0609, 0.7703, 0.004], ["Zr", 0.2866, 0.1319, 0.6911], ["O", 0.5472, 0.3125, 0.7597], ["Y", 0.3236, 0.8851, 0.8641], ["O", 0.441, 0.2165, 0.3057], ["N", 0.4889, 0.2677, 0.0471], ["Y", 0.6331, 0.1083, 0.7513], ["O", 0.9889, 0.7882, 0.2192], ["O", 0.2607, 0.7409, 0.3966], ["O", 0.2187, 0.7125, 0.8781], ["O", 0.4614, 0.7383, 0.952], ["O", 0.2396, 0.6652, 0.1337], ["Zr", 0.3985, 0.6151, 0.396], ["Zr", 0.1338, 0.0642, 0.0349], ["Zr", 0.4394, 0.1038, 0.1295], ["N", 0.6383, 0.0515, 0.5563], ["N", 0.1031, 0.663, 0.5833], ["O", 0.0557, 0.5228, 0.3323], ["O", 0.2754, 0.2671, 0.8311], ["O", 0.8495, 0.2563, 0.3642], ["Y", 0.102, 0.3654, 0.9154], ["Zr", 0.9713, 0.9423, 0.2931], ["Y", 0.8433, 0.5719, 0.9908], ["Zr", 0.6855, 0.6665, 0.5638], ["O", 0.5222, 0.5924, 0.5363], ["N", 0.4919, 0.509, 0.0724], ["O", 0.1411, 0.4998, 0.7751], ["O", 0.9358, 0.7003, 0.8534], ["N", 0.4765, 0.7357, 0.2764], ["O", 0.7864, 0.6042, 0.4178], ["O", 0.6827, 0.466, 0.9201], ["O", 0.4245, 0.9731, 0.0123], ["O", 0.1827, 0.0245, 0.8272], ["Y", 0.582, 0.6267, 0.8251], ["Y", 0.296, 0.8476, 0.2312], ["Y", 0.9499, 0.2368, 0.537], ["Zr", 0.4466, 0.3772, 0.2129], ["N", 0.4407, 0.0356, 0.7508], ["O", 0.851, 0.2187, 0.7099], ["O", 0.0195, 0.1847, 0.9246], ["O", 0.5396, 0.5052, 0.3133], ["N", 0.7815, 0.9851, 0.345], ["O", 0.1018, 0.2491, 0.3859], ["Y", 0.6013, 0.8762, 0.9985], ["Y", 0.1649, 0.422, 0.4787], ["O", 0.9125, 0.4343, 0.8542], ["Y", 0.4839, 0.913, 0.5977], ["O", 0.9848, 0.4147, 0.5662], ["Zr", 0.9928, 0.0693, 0.7788], ["Zr", 0.1433, 0.5117, 0.1782], ["O", 0.716, 0.9751, 0.8874], ["O", 0.7152, 0.7159, 0.9353], ["O", 0.3051, 0.0129, 0.5403], ["O", 0.2654, 0.4418, 0.0154]]}, "run_times": ["r²SCAN and HSE06 on the channel's crystal in our DFT code (8 atoms): 8 s on 16 vCPUs (Intel Xeon).", "melt, quench and vibrations of the glass with PET-MAD, 6 runs (99 atoms): 1,512 to 1,624 s each on 4 vCPUs (AMD EPYC).", "r²SCAN relaxation of the glass in our DFT code, 6 runs (99 atoms): 198 to 818 s each on 16 vCPUs (AMD EPYC, Intel Xeon).", "levels of the glass in our DFT code, once with HSE06 and twice with dielectric-dependent PBE0, 6 runs (99 atoms): 198 to 499 s each on 16 vCPUs (AMD EPYC, Intel Xeon).", "melt and quench of the insulator on the channel with PET-MAD, 10 runs (272 atoms): 671 to 1,394 s each on 16 vCPUs (AMD EPYC, Intel Xeon).", "r²SCAN relaxation of the stack in our DFT code, 10 runs (368 atoms): 184 to 492 s each on 16 vCPUs (AMD EPYC, Intel Xeon)."]}